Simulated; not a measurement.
{"series": "Monolayers with N on the site of an anion beside a vacancy on the site of an anion across the layer", "what_changes": "the host", "about": "These values are gathered from the members' own records, and the series may have further members that aren't given here. A pair of members is compared in the methods that have both. The methods disagree on it if two put it in opposite orders, each by more than any stated margin, and it's otherwise too close to tell if one is within that margin. Signs are counted likewise. A percentage is null where the mean size is within the margin. Agreement between methods doesn't show that they're right.", "quantities": [{"quantity": "the neutral defect's formation energy, with every element from its own phase, in eV", "methods_and_checks": ["Plane-wave DFT, of single defects or pairs in free-standing monolayers, in cells of 72 to 252 sites at Γ, with no spin–orbit coupling. Each charge's lowest shape and spin was searched for, and charged cells are corrected to a lone defect. HSE06, r²SCAN+rVV10 and rev-vdW-DF2 are relaxed on their own lattices. The screened hybrid, whose exact exchange follows the sheet's screening, is a single point on HSE06's structure. X_Y is X on a site of Y, v a vacancy, ad an adatom and i an interstitial. The levels missed their lab check, by about 15% of the gap against 12 that were measured on substrates, and ordered those no better than chance. HSE06's type of doping was right in 24 of 26 cases. No formation energy was checked against a measurement."], "members": [{"member": "N_S–v_S(across) in MoS₂", "HSE06": 4.18, "r²SCAN+rVV10": 3.96, "rev-vdW-DF2": 3.94}, {"member": "N_S–v_S(across) in WS₂", "HSE06": 4.59, "r²SCAN+rVV10": 4.31, "rev-vdW-DF2": 4.22}, {"member": "N_Se–v_Se(across) in WSe₂", "HSE06": 3.76, "r²SCAN+rVV10": 3.38, "rev-vdW-DF2": 3.19}, {"member": "N_Se–v_Se(across) in MoSe₂", "HSE06": 3.55, "r²SCAN+rVV10": 3.25, "rev-vdW-DF2": 3.11}, {"member": "N_Te–v_Te(across) in MoTe₂", "HSE06": 2.42, "r²SCAN+rVV10": 2.04, "rev-vdW-DF2": 1.96}, {"member": "N_S–v_S(across) in HfS₂", "note": "A carrier spreads over the cell, so this value depends on the cell's size. In r²SCAN+rVV10 it moves by +0.18 eV from Γ to the zone's boundary.", "HSE06": 4.12, "r²SCAN+rVV10": 3.91, "rev-vdW-DF2": 3.4}, {"member": "N_Se–v_Se(across) in PtSe₂", "note": "The defect overlaps its images, so this value depends on the cell's size. In r²SCAN+rVV10 it moves by +0.21 eV from Γ to the zone's boundary.", "HSE06": 5.53, "r²SCAN+rVV10": 5.04, "rev-vdW-DF2": 4.67}, {"member": "N_S–v_S(across) in SnS₂", "HSE06": 3.86, "r²SCAN+rVV10": 3.78, "rev-vdW-DF2": 3.38}], "agreement": {"margin": 0.1, "all methods": {"on_each_member's_sign": {"agree": 8, "disagree": 0}, "on_each_pair's_order": {"agree": 24, "disagree": 0, "too_close_to_tell": 4}}, "r²SCAN+rVV10 against HSE06": {"on_each_member's_sign": {"agree": 8, "disagree": 0}, "on_each_pair's_order": {"agree": 26, "disagree": 0, "too_close_to_tell": 2}, "mean_difference": -0.292, "mean_absolute_difference_as_percent_of_the_mean_size": 7.3, "mean_absolute_difference_in_changes_between_members_as_percent_of_their_mean_size": 14.8}, "rev-vdW-DF2 against HSE06": {"on_each_member's_sign": {"agree": 8, "disagree": 0}, "on_each_pair's_order": {"agree": 24, "disagree": 0, "too_close_to_tell": 4}, "mean_difference": -0.518, "mean_absolute_difference_as_percent_of_the_mean_size": 12.9, "mean_absolute_difference_in_changes_between_members_as_percent_of_their_mean_size": 22.8}}}, {"quantity": "the (+1/0) level, in eV above the middle of each method's own gap", "methods_and_checks": ["Plane-wave DFT, of single defects or pairs in free-standing monolayers, in cells of 72 to 252 sites at Γ, with no spin–orbit coupling. Each charge's lowest shape and spin was searched for, and charged cells are corrected to a lone defect. HSE06, r²SCAN+rVV10 and rev-vdW-DF2 are relaxed on their own lattices. The screened hybrid, whose exact exchange follows the sheet's screening, is a single point on HSE06's structure. X_Y is X on a site of Y, v a vacancy, ad an adatom and i an interstitial. The levels missed their lab check, by about 15% of the gap against 12 that were measured on substrates, and ordered those no better than chance. HSE06's type of doping was right in 24 of 26 cases. No formation energy was checked against a measurement."], "members": [{"member": "N_S–v_S(across) in MoS₂", "note": "HSE06's gap is 2.22 eV.", "HSE06": -0.38, "screened hybrid": -0.35, "r²SCAN+rVV10": -0.36, "rev-vdW-DF2": -0.31}, {"member": "N_S–v_S(across) in WS₂", "note": "HSE06's gap is 2.36 eV.", "HSE06": -0.38, "screened hybrid": -0.37, "r²SCAN+rVV10": -0.36, "rev-vdW-DF2": -0.36}, {"member": "N_Se–v_Se(across) in WSe₂", "note": "HSE06's gap is 2.08 eV.", "HSE06": -0.41, "screened hybrid": -0.39, "r²SCAN+rVV10": -0.38, "rev-vdW-DF2": -0.36}, {"member": "N_Se–v_Se(across) in MoSe₂", "note": "HSE06's gap is 1.98 eV.", "HSE06": -0.42, "screened hybrid": -0.38, "r²SCAN+rVV10": -0.36, "rev-vdW-DF2": -0.33}, {"member": "N_Te–v_Te(across) in MoTe₂", "note": "HSE06's gap is 1.57 eV.", "HSE06": -0.33, "screened hybrid": -0.28, "r²SCAN+rVV10": -0.26, "rev-vdW-DF2": -0.2}, {"member": "N_S–v_S(across) in HfS₂", "note": "HSE06's gap is 2.18 eV. A carrier spreads over the cell, so this is a shallow, band-like level whose depth is mostly set by the cell's size, above all in the screened hybrid. In r²SCAN+rVV10 it moves by +0.08 eV from Γ to the zone's boundary.", "HSE06": 0.83, "screened hybrid": 0.86, "r²SCAN+rVV10": 0.6, "rev-vdW-DF2": 0.4}, {"member": "N_Se–v_Se(across) in PtSe₂", "note": "HSE06's gap is 1.98 eV.", "HSE06": -0.51, "screened hybrid": -0.48, "r²SCAN+rVV10": -0.48, "rev-vdW-DF2": -0.28}, {"member": "N_S–v_S(across) in SnS₂", "note": "HSE06's gap is 2.52 eV.", "HSE06": 0.64, "screened hybrid": 0.58, "r²SCAN+rVV10": 0.48, "rev-vdW-DF2": 0.4}], "agreement": {"margin": 0.1, "all methods": {"on_each_member's_sign": {"agree": 8, "disagree": 0}, "on_each_pair's_order": {"agree": 12, "disagree": 0, "too_close_to_tell": 16}}, "screened hybrid against HSE06": {"on_each_member's_sign": {"agree": 8, "disagree": 0}, "on_each_pair's_order": {"agree": 16, "disagree": 0, "too_close_to_tell": 12}, "mean_difference": 0.0187, "mean_absolute_difference_as_percent_of_the_mean_size": 6.9, "mean_absolute_difference_in_changes_between_members_as_percent_of_their_mean_size": 6.4}, "r²SCAN+rVV10 against HSE06": {"on_each_member's_sign": {"agree": 8, "disagree": 0}, "on_each_pair's_order": {"agree": 16, "disagree": 0, "too_close_to_tell": 12}, "mean_difference": -0.02, "mean_absolute_difference_as_percent_of_the_mean_size": 15.9, "mean_absolute_difference_in_changes_between_members_as_percent_of_their_mean_size": 21.7}, "rev-vdW-DF2 against HSE06": {"on_each_member's_sign": {"agree": 8, "disagree": 0}, "on_each_pair's_order": {"agree": 12, "disagree": 0, "too_close_to_tell": 16}, "mean_difference": -0.01, "mean_absolute_difference_as_percent_of_the_mean_size": 32.3, "mean_absolute_difference_in_changes_between_members_as_percent_of_their_mean_size": 44.9}}}, {"quantity": "the (0/-1) level, in eV above the middle of each method's own gap", "methods_and_checks": ["Plane-wave DFT, of single defects or pairs in free-standing monolayers, in cells of 72 to 252 sites at Γ, with no spin–orbit coupling. Each charge's lowest shape and spin was searched for, and charged cells are corrected to a lone defect. HSE06, r²SCAN+rVV10 and rev-vdW-DF2 are relaxed on their own lattices. The screened hybrid, whose exact exchange follows the sheet's screening, is a single point on HSE06's structure. X_Y is X on a site of Y, v a vacancy, ad an adatom and i an interstitial. The levels missed their lab check, by about 15% of the gap against 12 that were measured on substrates, and ordered those no better than chance. HSE06's type of doping was right in 24 of 26 cases. No formation energy was checked against a measurement."], "members": [{"member": "N_S–v_S(across) in MoS₂", "note": "HSE06's gap is 2.22 eV.", "HSE06": 0.51, "screened hybrid": 0.56, "r²SCAN+rVV10": 0.56, "rev-vdW-DF2": 0.65}, {"member": "N_S–v_S(across) in WS₂", "note": "HSE06's gap is 2.36 eV.", "HSE06": 0.52, "screened hybrid": 0.5, "r²SCAN+rVV10": 0.51, "rev-vdW-DF2": 0.37}, {"member": "N_Se–v_Se(across) in WSe₂", "note": "HSE06's gap is 2.08 eV.", "HSE06": 0.51, "screened hybrid": 0.53, "r²SCAN+rVV10": 0.56, "rev-vdW-DF2": 0.63}, {"member": "N_Se–v_Se(across) in MoSe₂", "note": "HSE06's gap is 1.98 eV.", "HSE06": 0.36, "screened hybrid": 0.42, "r²SCAN+rVV10": 0.45, "rev-vdW-DF2": 0.54}, {"member": "N_Te–v_Te(across) in MoTe₂", "note": "HSE06's gap is 1.57 eV.", "HSE06": 0.27, "screened hybrid": 0.33, "r²SCAN+rVV10": 0.36, "rev-vdW-DF2": 0.49}, {"member": "N_S–v_S(across) in HfS₂", "note": "HSE06's gap is 2.18 eV. A carrier spreads over the cell at one of the two charges, so this value depends on the cell's size.", "HSE06": 1.4, "screened hybrid": 1.3}, {"member": "N_Se–v_Se(across) in PtSe₂", "note": "HSE06's gap is 1.98 eV.", "HSE06": 0.52, "screened hybrid": 0.59, "r²SCAN+rVV10": 0.64, "rev-vdW-DF2": 0.67}, {"member": "N_S–v_S(across) in SnS₂", "note": "HSE06's gap is 2.52 eV.", "HSE06": 0.87, "screened hybrid": 0.9, "r²SCAN+rVV10": 0.84, "rev-vdW-DF2": 0.71}], "agreement": {"margin": 0.1, "all methods": {"on_each_member's_sign": {"agree": 8, "disagree": 0}, "on_each_pair's_order": {"agree": 15, "disagree": 2, "too_close_to_tell": 11}}, "screened hybrid against HSE06": {"on_each_member's_sign": {"agree": 8, "disagree": 0}, "on_each_pair's_order": {"agree": 20, "disagree": 0, "too_close_to_tell": 8}, "mean_difference": 0.0213, "mean_absolute_difference_as_percent_of_the_mean_size": 8.3, "mean_absolute_difference_in_changes_between_members_as_percent_of_their_mean_size": 16.5}, "r²SCAN+rVV10 against HSE06": {"on_each_member's_sign": {"agree": 7, "disagree": 0}, "on_each_pair's_order": {"agree": 13, "disagree": 0, "too_close_to_tell": 8}, "mean_difference": 0.0514, "mean_absolute_difference_as_percent_of_the_mean_size": 12.4, "mean_absolute_difference_in_changes_between_members_as_percent_of_their_mean_size": 32.4}, "rev-vdW-DF2 against HSE06": {"on_each_member's_sign": {"agree": 7, "disagree": 0}, "on_each_pair's_order": {"agree": 8, "disagree": 2, "too_close_to_tell": 11}, "mean_difference": 0.0714, "mean_absolute_difference_as_percent_of_the_mean_size": 31.5, "mean_absolute_difference_in_changes_between_members_as_percent_of_their_mean_size": 85.9}}}]}